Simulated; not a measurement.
{"material": "amorphous Zr₆₅Ni₃₅", "nominal_atomic_percent": {"Ni": 35.0, "Zr": 65.0}, "how_its_cells_were_made": "The learned potential PET-MAD-S 1.6 cooled 6 melts of about 100 atoms (starting temperature 1900 to 2100 K) at 15 to 16 K/ps, with its pressure corrected to DFT's, to 45% of their starting temperature, and then to 300 K in a few ps. VASP, in r²SCAN at one k-point, without spin, then relaxed each glass's atoms and volume at 0 K. So fast a quench leaves more disorder than a real glass has, and the composition may really crystallise or unmix.", "cell": "Number 5 of 6. One cell's values scatter about the glass's.", "atoms_in_the_cell": {"Ni": 35, "Zr": 65}, "structure": {"method": "A learned potential's quench, relaxed in r²SCAN by VASP.", "cubic_cell_side_angstrom": 12.284, "positions_angstrom": {"Ni": [[9.76, 11.58, 5.17], [3.25, 2.65, 2.65], [10.7, 10.7, 8.94], [2.9, 0.81, 11.41], [9.93, 4.01, 4.5], [8.87, 7.07, 7.99], [3.39, 8.71, 4.92], [1.0, 4.01, 3.09], [4.81, 1.56, 9.82], [12.25, 5.1, 0.81], [9.42, 2.18, 11.33], [2.53, 4.12, 6.97], [11.04, 6.44, 11.27], [4.43, 2.52, 0.08], [2.34, 11.11, 7.77], [5.86, 1.95, 2.14], [12.03, 6.96, 5.94], [11.16, 8.52, 7.53], [9.81, 4.82, 0.65], [8.87, 0.4, 0.72], [7.14, 6.94, 10.53], [1.98, 2.23, 4.97], [5.05, 8.81, 10.26], [9.31, 7.76, 3.07], [7.0, 2.36, 6.44], [8.34, 9.93, 3.86], [3.24, 8.29, 1.81], [3.63, 5.01, 11.75], [12.0, 10.79, 1.8], [0.06, 11.36, 4.37], [11.58, 10.38, 11.51], [7.33, 5.41, 0.4], [2.89, 8.56, 8.76], [0.55, 3.86, 8.55], [0.92, 1.99, 10.31]], "Zr": [[7.94, 2.86, 0.91], [9.69, 8.49, 10.06], [0.74, 11.84, 9.67], [6.86, 11.2, 8.97], [11.0, 9.22, 4.16], [5.22, 4.34, 1.84], [11.15, 5.95, 8.52], [4.71, 6.89, 3.45], [6.63, 8.23, 8.44], [4.9, 3.4, 7.45], [11.82, 11.43, 6.85], [8.9, 0.54, 7.26], [8.19, 2.02, 4.16], [3.31, 4.38, 4.45], [9.3, 3.74, 6.97], [6.93, 8.42, 2.21], [4.4, 6.51, 6.43], [1.86, 1.62, 7.51], [4.74, 10.12, 0.64], [9.54, 6.53, 5.59], [2.73, 8.3, 11.52], [5.88, 4.03, 10.86], [8.23, 5.37, 2.83], [2.93, 3.36, 9.8], [5.06, 1.51, 4.51], [2.37, 5.84, 1.6], [9.13, 7.27, 0.49], [6.24, 0.59, 11.71], [5.3, 6.97, 0.05], [11.42, 3.65, 11.04], [10.96, 3.03, 2.21], [4.51, 9.74, 7.06], [7.72, 2.2, 9.32], [2.53, 11.96, 5.3], [7.03, 11.42, 5.54], [11.42, 1.67, 5.28], [7.02, 11.73, 2.3], [0.06, 8.14, 0.81], [4.86, 10.32, 3.83], [1.78, 9.96, 2.99], [11.07, 1.86, 8.65], [6.99, 5.36, 7.95], [1.23, 5.78, 10.83], [6.86, 8.13, 5.27], [6.55, 4.75, 5.04], [1.79, 2.98, 0.47], [9.65, 10.12, 1.07], [10.28, 0.12, 2.9], [5.07, 0.55, 7.54], [4.29, 6.37, 9.43], [0.15, 4.38, 5.73], [11.71, 0.73, 0.05], [0.42, 8.71, 9.59], [1.76, 10.97, 0.11], [3.87, 0.39, 1.7], [11.3, 6.03, 2.96], [9.08, 9.67, 6.97], [7.23, 9.65, 11.59], [1.6, 6.94, 4.25], [3.85, 11.12, 9.96], [1.01, 1.04, 2.78], [1.32, 9.12, 6.38], [8.82, 5.03, 10.45], [9.33, 11.96, 10.57], [1.7, 6.32, 7.78]]}}, "density": {"method": "The volume that VASP's r²SCAN gave after the learned potential's quench.", "known_error": "Against 31 measured amorphous metals it was 3% high on average, and its root-mean-square error in a change was 9%.", "g_per_cm3": 7.15}, "resistivity": {"method": "Calculated by the Kubo–Greenwood formula, in r²SCAN without spin, by our plane-wave PAW DFT code, at 500 eV on a shifted 3×3×3 mesh. The formula's delta function is broadened to a half-width of 0.1 eV at 1/e of its height. The conductivity is averaged over the axes. The structure is VASP's relaxed one, with no thermal motion, so the temperature enters only by the Fermi function. Spin–orbit coupling, localisation beyond the cell, and a real sample's impurities, voids and surfaces are left out.", "known_error": "It narrowly missed our bar on 93 measured amorphous metals with under 40% of Mn, Fe and Co. It was about 10% low on average, and the root-mean-square error of the logarithm was 26% (32% among films), against 53% for one constant. By a split made afterwards, the 71 that are based on transition metals give 21% against 28%, with 83% of clearly different pairs in the right order, where our bar is 85%. All ten that measure over 300 µΩ cm came out at 0.4 to 0.7 of that. Only one of the 93 held nitrogen, and none was a boride or phosphide of an early transition metal.", "at_300_k_microohm_cm": 166.0, "at_other_broadenings_microohm_cm": {"0.05 eV": 170.0, "0.2 eV": 159.0, "0.4 eV": 153.0}, "notes_on_the_results": {"cautions": ["Among the checked alloys that were calculated at 100 to 200 µΩ cm, one constant did as well as this method (22%), so a small difference from another such alloy may not be real."]}}, "density_of_states": {"method": "Our sums over the same levels, in r²SCAN without spin, by our plane-wave PAW DFT code, each broadened by exp(−x²/s²) with s = 0.15 eV, and counting both spins.", "known_error": "It wasn't checked against measurements. A measured Sommerfeld coefficient is larger than the bare one, by the electrons' coupling to vibrations and spins.", "at_the_fermi_level_per_ev_and_atom": 0.96}, "run_times": ["r²SCAN ground state and Kubo–Greenwood sums in our DFT code (100 atoms): 356 s on 16 vCPUs (AMD EPYC)."]}